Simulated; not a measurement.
{"formula": "GdC2", "space_group": "I4/mmm", "property": "relaxed structure and ground state", "method": {"name": "vdW-DF2", "program": "VASP 6.6.1", "in_general": "The crystal is relaxed with density functional theory in VASP, a plane-wave PAW code, using vdW-DF2, a nonlocal van der Waals functional, with spin. DFT starts from a learned potential's guess (PET-MAD or PET-OMat) where that lies near the starting structure, and from the starting structure too where the guess goes far. A few collinear magnetic orders are tried wherever a moment survives, and the relaxation keeps the starting symmetry unless such an order lowers it. All this is at 0 K, for perfectly ordered crystals, without zero-point energy, spin–orbit coupling or a Hubbard U. VASP gives the energies, forces and stresses, and our own optimiser moves the atoms and the cell, with the stress corrected for the finite cutoff."}, "structure": {"cell": {"a": 3.852, "c": 6.384}, "sites": [["Gd", "2a", 0, 0, 0], ["C", "4e", 0, 0, 0.3991]], "relaxed_in": "vdW-DF2", "starting_structure": "a calculated one from the Materials Project", "before_relaxation": {"space_group": "I4/mmm", "cell": {"a": 3.723, "c": 6.265}, "sites": [["Gd", "2a", 0, 0, 0], ["C", "4e", 0, 0, 0.3968]]}}, "values": {"volume_Å3_per_atom": 15.79, "density_g_per_cm3": 6.35, "formation_energy_eV_per_atom": -0.385, "band_gap_eV": 0.0, "magnetic_order": "antiferromagnetic", "net_spin_moment_μB_per_formula_unit": 0.0, "largest_atomic_spin_moment_μB": 6.79}, "notes_on_the_results": {"notes": ["Relaxed GdC₂: space group I4/mmm, 3 atoms in the primitive cell, 15.79 Å³ per atom, 6.35 g/cm³", "Neighbours: Gd has 10 C (2 at 2.55 and 8 at 2.80 Å). C has 1 C at 1.29 Å and 5 Gd (1 at 2.55 and 4 at 2.80 Å). The shortest Gd–Gd distance is 3.85 Å.", "Formation energy: −0.385 eV per atom, from hcp Gd (space group P6_3/mmc, antiferromagnetic in vdW-DF2, unlike the real metal) and graphite (space group P6_3/mmc).", "Magnetism: antiferromagnetic, with no net moment. Spins are parallel out to 3.85 Å, and opposed in all of the Gd–Gd pairs at 4.20 Å and in none at 5.45 Å. The spins form alternating (001) layers, 3.2 Å apart. The moments within atomic spheres, whose radii are about 0.4 of each atom's shortest bond and so grow with it, are Gd ±6.79 μB.", "This is the lowest state found from eight collinear starts. On the structure relaxed from parallel spins, rougher runs with fewer k-points give the states these energies in meV per Gd, by the share of Gd–Gd pairs that are opposed: this order (none at 3.85 Å, all at 4.19 Å and none at 6.38 Å), −17.6; half at 3.85 Å, half at 4.19 Å and all at 6.38 Å, −9.9; half at 3.85 Å, half at 4.19 Å and none at 6.38 Å, −8.4; none at 3.85 Å, half at 4.19 Å and all at 6.38 Å, −7.8; all at 3.85 Å, half at 4.19 Å and none at 6.38 Å, −5.9; parallel, 0. With each relaxed and with the full k-points, this state lies 12.4 meV per Gd below parallel spins. The list leaves out further states, from −2.5 up.", "Band gap (vdW-DF2): none, so it is a metal. The density of states at the Fermi level, averaged over about 0.1 eV, is 0.50 per eV per atom."]}, "run_times": {"this_calculation": ["VASP, vdW-DF2 single point, 10 runs (spin-polarised): from 24 s (3 atoms, 5×5×5 k-mesh, light settings) to 4.4 min (6 atoms, 1,176 k-points) on 16 vCPUs, summing to 20 min.", "The learned potential PET-OMat, finite-difference Hessian to precondition DFT's relaxation, 4 runs: from 7 s (6 atoms) to 12 s (3 atoms) on 4 vCPUs (Intel Xeon), summing to 37 s.", "VASP, vdW-DF2 relaxation, 4 runs (spin-polarised): from 2.0 min (3 atoms, 432 k-points, 4 steps) to 9.7 min (6 atoms, 1,176 k-points, 3 steps) on 16 vCPUs, summing to 20 min.", "VASP, vdW-DF2 single point with band energies (6 atoms, 1,176 k-points, bands at 144 k-points, spin-polarised): 4.2 min on 16 vCPUs (AMD EPYC).", "Together these used 12 vCPU-hours."]}}